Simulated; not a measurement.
{"formula": "NaPdF3", "space_group": "P2_1/m", "property": "electric field gradients and quadrupole couplings", "method": {"name": "r²SCAN", "program": "dft", "known_error": "In our tests on 74 crystals, 83 quadrupole couplings of various elements lay typically 10% from the measured ones, and within 25% four times in five, though small ones can be far off."}, "notes": ["The gradients are for atoms at rest. Vzz is the tensor's principal value of largest size. A coupling is the size of eQVzz/h, for the isotope's tabulated quadrupole moment Q (Stone, IAEA, INDC(NDS)-0833, 2021). A site's number counts its element's sites in the structure's order."], "caution": "The crystal's structure or ground state is in some doubt; see the notes after the results.", "values": {"sites": {"Na": {"Vzz_1e21_V_per_m2": -0.58, "asymmetry": 0.31, "Vzz_axis": "along b", "isotope": "23Na", "quadrupole_coupling_size_MHz": 1.46, "highest_NQR_line_MHz": 0.743}, "Pd": {"Vzz_1e21_V_per_m2": null}, "F1": {"Vzz_1e21_V_per_m2": -13.3, "asymmetry": 0.54}, "F2": {"Vzz_1e21_V_per_m2": 14.6, "asymmetry": 0.03}}}, "structure": {"cell": {"a": 3.588, "b": 6.426, "c": 6.214, "beta": 101.61}, "sites": [["Na", "2e", 0.2809, 0.25, 0.571], ["Pd", "2a", 0, 0, 0], ["F", "2e", 0.3219, 0.25, 0.9783], ["F", "4f", 0.1913, 0.5211, 0.3187]], "relaxed_in": "r²SCAN", "starting_structure": "a calculated one from the Alexandria database"}, "ground_state": {"method": "r²SCAN", "program": "dft", "energy_above_hull_meV_per_atom": 19, "magnetic_order": "none"}, "notes_on_the_results": {"notes": ["In 10²¹ V/m², Vzz comes out as −28.5 (asymmetry 0.13) at Pd. That isn't given as a value, since it's what is left of large parts that cancel, on which our codes have disagreed.", "The remaining notes are on the crystal's structure and ground state.", "In our tests on compounds of Rh, Ir, Pd, Pt or Au with oxygen or a halogen, so narrow a gap in r²SCAN was typically 45 to 65% narrower than HSE06's, which may itself be too wide."]}, "run_times": {"this_property": ["r²SCAN single point with electric field gradients (10 atoms, 264 k-points): 23 s on 4 vCPUs (Intel Xeon)."]}}